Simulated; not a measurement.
{"material": "amorphous SiO₂/largely crystalline HfO₂ with an oxide layer of 50% Nb and 50% P", "family": "dipole layers between amorphous silica and largely crystalline hafnia", "design": {"dopant": "P", "codopant": "Nb", "share": 50}, "added_cations_1e14_per_cm2": {"Nb": 3.63, "P": 3.63}, "method": "Learned potentials made this structure. NEP89 quenched the two films, and PET-MAD relaxed them, and then, with every mass set to 25 u, melted the middle of the stack at 5000 K, held it at 3200 K for 4.5 ps, cooled it to 1400 K in 9 ps and then to 100 K, and relaxed it. r²SCAN at 500 eV (PAW, Γ point, dipole correction) then relaxed it for up to 12 steps, towards 0.12 eV/Å. Atoms tagged 0 stayed where the potentials put them, and those tagged 2 moved as one body. The undoped stacks' and crystalline oxides' values were calculated beforehand in the DFT code, with the same PAW files. A threshold shift is the vacuum step of a blank, which is the same stack with a layer of HfO₂, less this stack's. In trials with P alone, no chain of bonds joined the silica to the hafnia in 3 of 16 cells. The shift of such a cell is that of two separate faces with the oxide between them, and not of a bonded gate stack.", "check_against_measurements": "This method missed its check: for six elements, differences between mean shifts were 0.32 V off, where 0.25 was allowed and predicting no change gives 0.44. That supports a large change's direction, and not its size. The other quantities are unchecked. No measured shift was compared for Nb. No measured shift was compared for P.", "limits": "There is no silicon channel, gate metal or fixed charge, and the layer was put at the interface by hand. The potentials have no explicit long-range electrostatics. PET-MAD's energies favour large dipoles more than r²SCAN's do, so it probably exaggerates differences between layers. The slab's free faces can set its gap. The melt's height is fixed by an assumed volume for each oxide, which the added thickness mostly repeats.", "note": "This is one small glass. Its step scatters from glass to glass by 0.6 to 1.2 V, depending on the layer, so only the mean of many is a prediction. A state's shares are as the DFT code divides it among the atoms, and another division would give other shares.", "zero_of_the_shifts": "The blank only adds HfO₂ to HfO₂, which should shift nothing, yet its vacuum step lies 0.26 ± 0.05 V from that of the stack with no layer, for an unknown cause. So the zero of these shifts is unsure by about that much, and those from the blank were mostly more negative than the measured ones.", "threshold_shift_of_all_cells_V": {"mean": -0.368, "standard_error": 0.099, "cells": 125, "mean_from_the_stack_with_no_layer": -0.098}, "r2SCAN": {"vacuum_step_hafnia_less_silica_eV": -2.146, "slab_gap_eV": 2.696, "highest_filled_state_shares": {"O": 0.95, "Si": 0.01, "Hf": 0.0, "P": 0.04, "Nb": 0.0}, "lowest_empty_state_shares": {"O": 0.28, "Si": 0.0, "Hf": 0.03, "P": 0.01, "Nb": 0.69}, "threshold_shift_V": 0.916, "largest_force_left_eV_per_angstrom": 1.177, "dopants": {"Nb": {"effective_coordination_number": 4.48, "oxygen_bond_angstrom": 1.922, "share_of_its_oxygens_on_Si": 0.15, "share_of_its_oxygens_on_Hf": 0.55}, "P": {"effective_coordination_number": 3.85, "oxygen_bond_angstrom": 1.54, "share_of_its_oxygens_on_Si": 0.21, "share_of_its_oxygens_on_Hf": 0.29}}, "Si_O_Si_bridges": 45, "oxygens_on_one_Si": 6, "O_O_bonds": 0}, "structure_from_the_learned_potentials": {"cell_angstrom": [10.5, 10.5, 30.0], "elements": "O Si O O Si Si O O O O O Si O Si O Si O O Si O O O O Si Si O Si O Si O Si O O O Si Si O O Si O O O Si O Si O Si Si Si O O O Si Si O O O Si O O O O O O O Si O O O O O O O O O Hf Hf O O O O O O O O Hf O O O O O O O Hf O O O O O O Hf Hf O O O O Hf O Hf Hf O O O Hf Hf O O O O Hf O O O Hf O Hf O O O Hf Hf Hf O Hf O Hf O Hf Hf Hf Hf O O Hf O O P P Nb O Nb O O Nb O O O O O O O O P O Nb P O O O O O O", "tags": "1000001100100110001011011011110010101011100100010011000011100010000010102122111222221221122212122111122111111221111212211121222222222211112211111111111111111111111111111111", "positions_angstrom": [[8.995, 9.407, 9.648], [5.124, 1.172, 6.219], [5.323, 3.706, 8.557], [8.865, 1.651, 5.922], [7.66, 2.62, 6.441], [10.136, 1.412, 6.892], [7.388, 1.894, 12.672], [3.557, 0.347, 10.435], [8.237, 4.099, 6.189], [4.528, 6.225, 8.563], [0.247, 7.678, 12.591], [8.641, 9.618, 8.049], [7.549, 8.554, 5.198], [3.506, 1.037, 11.905], [3.19, 2.609, 11.825], [0.167, 6.698, 8.583], [8.772, 8.165, 7.347], [3.753, 8.69, 9.024], [2.752, 9.928, 9.39], [9.89, 0.076, 7.771], [9.653, 3.727, 10.359], [4.997, 0.909, 12.505], [0.75, 8.021, 7.787], [9.592, 7.061, 11.616], [10.261, 10.161, 10.436], [2.434, 0.303, 8.083], [6.692, 8.455, 11.25], [8.095, 7.72, 11.621], [2.343, 3.591, 10.88], [3.296, 4.458, 9.946], [5.025, 7.752, 8.608], [9.002, 6.321, 5.379], [6.202, 1.849, 10.298], [10.246, 2.674, 7.921], [8.274, 2.716, 13.716], [6.013, 2.256, 8.754], [10.334, 10.061, 12.058], [3.163, 4.462, 7.16], [10.442, 2.586, 9.528], [1.237, 4.364, 11.795], [6.901, 10.059, 11.31], [3.552, 1.296, 5.839], [1.809, 5.321, 6.858], [2.373, 0.268, 12.75], [9.44, 5.14, 6.407], [1.423, 5.681, 8.411], [2.34, 0.419, 6.473], [10.127, 4.193, 11.852], [8.935, 7.883, 5.739], [7.305, 10.165, 7.325], [1.269, 9.602, 10.025], [9.665, 3.144, 13.023], [4.047, 4.688, 8.552], [1.264, 8.144, 6.238], [5.156, 1.198, 7.857], [0.493, 4.634, 6.137], [6.178, 8.003, 9.758], [6.393, 1.036, 11.705], [9.932, 1.204, 10.145], [9.471, 5.82, 7.885], [0.996, 1.225, 6.068], [10.416, 8.448, 5.334], [9.354, 5.558, 12.172], [2.024, 6.709, 5.991], [6.22, 2.295, 5.729], [6.49, 9.203, 6.276], [7.465, 2.416, 8.045], [5.609, 8.139, 7.132], [10.241, 6.997, 10.105], [2.268, 9.375, 5.951], [1.519, 2.671, 9.817], [5.518, 10.246, 5.542], [4.434, 4.995, 24.752], [4.921, 5.078, 20.988], [6.918, 10.244, 22.985], [8.393, 3.244, 24.372], [9.11, 6.548, 20.73], [2.628, 6.409, 19.415], [8.244, 4.737, 20.914], [1.668, 3.241, 22.986], [4.436, 8.493, 24.749], [6.915, 3.245, 22.989], [9.64, 3.252, 22.784], [4.436, 1.494, 24.749], [7.41, 7.115, 20.04], [5.803, 4.995, 23.279], [4.393, 10.246, 22.792], [7.433, 6.709, 14.54], [3.035, 8.222, 13.113], [1.668, 6.74, 22.988], [1.994, 1.489, 24.799], [9.688, 1.496, 24.738], [0.146, 3.175, 19.064], [0.555, 4.991, 23.271], [0.264, 0.044, 18.921], [7.248, 8.495, 24.8], [1.993, 4.988, 24.801], [0.371, 1.46, 21.115], [1.391, 5.728, 17.272], [3.012, 8.659, 20.773], [9.577, 10.273, 20.529], [0.558, 8.49, 23.269], [4.39, 6.746, 22.794], [2.7, 3.525, 19.44], [7.833, 9.912, 19.494], [8.346, 1.661, 20.523], [4.23, 10.166, 20.755], [5.667, 2.933, 19.046], [1.043, 10.076, 16.939], [0.558, 1.49, 23.268], [7.249, 1.493, 24.799], [5.641, 1.416, 21.125], [8.152, 7.657, 17.518], [6.826, 1.376, 19.271], [4.421, 3.172, 20.531], [1.994, 8.492, 24.8], [4.725, 0.878, 15.913], [6.917, 6.744, 22.99], [1.671, 10.241, 22.983], [1.571, 1.648, 19.353], [4.692, 7.644, 18.67], [9.64, 7.818, 15.399], [9.686, 4.996, 24.745], [9.468, 3.28, 20.76], [9.688, 8.492, 24.74], [8.394, 6.742, 24.373], [4.388, 3.249, 22.794], [9.641, 6.745, 22.784], [7.246, 4.994, 24.802], [3.139, 3.24, 24.378], [8.394, 10.242, 24.37], [5.805, 1.493, 23.278], [9.644, 10.244, 22.784], [3.14, 10.24, 24.376], [0.435, 4.959, 21.125], [6.727, 8.372, 18.756], [10.14, 8.434, 21.009], [4.256, 7.036, 20.625], [3.14, 6.74, 24.378], [5.806, 8.494, 23.277], [1.213, 4.917, 19.217], [5.582, 8.572, 21.108], [3.097, 1.332, 20.598], [9.867, 6.705, 17.03], [6.028, 5.228, 15.846], [10.452, 1.422, 16.631], [4.229, 7.275, 12.799], [8.95, 1.193, 16.443], [7.889, 8.562, 15.418], [6.135, 9.033, 16.649], [2.728, 7.162, 17.623], [3.889, 6.175, 16.491], [3.956, 6.118, 11.962], [1.259, 9.259, 13.134], [2.53, 0.624, 17.804], [8.02, 1.703, 17.553], [7.578, 9.527, 14.042], [9.97, 6.067, 18.983], [0.919, 8.125, 17.576], [7.517, 4.14, 14.176], [8.599, 5.192, 16.185], [5.473, 8.135, 12.342], [4.554, 5.562, 15.216], [1.013, 9.702, 14.893], [4.556, 10.09, 17.003], [7.468, 5.332, 15.172], [3.058, 8.874, 16.653], [5.289, 10.416, 18.859], [8.85, 10.157, 16.386], [3.915, 4.404, 14.63], [4.742, 6.851, 14.315], [8.501, 1.864, 15.101]]}, "structure_after_r2SCAN": {"cell_angstrom": [10.5, 10.5, 30.0], "elements": "O Si O O Si Si O O O O O Si O Si O Si O O Si O O O O Si Si O Si O Si O Si O O O Si Si O O Si O O O Si O Si O Si Si Si O O O Si Si O O O Si O O O O O O O Si O O O O O O O O O Hf Hf O O O O O O O O Hf O O O O O O O Hf O O O O O O Hf Hf O O O O Hf O Hf Hf O O O Hf Hf O O O O Hf O O O Hf O Hf O O O Hf Hf Hf O Hf O Hf O Hf Hf Hf Hf O O Hf O O P P Nb O Nb O O Nb O O O O O O O O P O Nb P O O O O O O", "tags": "1000001100100110001011011011110010101011100100010011000011100010000010102122111222221221122212122111122111111221111212211121222222222211112211111111111111111111111111111111", "positions_angstrom": [[8.984, 9.384, 9.637], [5.124, 1.172, 6.219], [5.323, 3.706, 8.557], [8.865, 1.651, 5.922], [7.66, 2.62, 6.441], [10.136, 1.412, 6.892], [7.468, 1.734, 12.558], [3.6, 0.354, 10.399], [8.237, 4.099, 6.189], [4.528, 6.225, 8.563], [0.235, 7.638, 12.544], [8.641, 9.618, 8.049], [7.549, 8.554, 5.198], [3.525, 1.046, 11.867], [3.238, 2.617, 11.792], [0.167, 6.698, 8.583], [8.772, 8.165, 7.347], [3.753, 8.69, 9.024], [2.767, 9.934, 9.383], [9.89, 0.076, 7.771], [9.651, 3.729, 10.347], [5.003, 0.866, 12.496], [0.75, 8.021, 7.787], [9.573, 7.019, 11.591], [10.236, 10.166, 10.389], [2.434, 0.303, 8.083], [6.688, 8.396, 11.208], [8.081, 7.667, 11.599], [2.346, 3.567, 10.869], [3.252, 4.426, 9.901], [5.025, 7.752, 8.608], [9.002, 6.321, 5.379], [6.176, 1.808, 10.283], [10.246, 2.674, 7.921], [8.254, 2.639, 13.586], [6.013, 2.256, 8.754], [10.242, 10.043, 12.005], [3.163, 4.462, 7.16], [10.43, 2.578, 9.522], [1.239, 4.334, 11.796], [6.868, 9.994, 11.262], [3.552, 1.296, 5.839], [1.809, 5.321, 6.858], [2.348, 0.276, 12.646], [9.44, 5.14, 6.407], [1.423, 5.681, 8.411], [2.34, 0.419, 6.473], [10.131, 4.17, 11.84], [8.935, 7.883, 5.739], [7.305, 10.165, 7.325], [1.289, 9.608, 10.075], [9.669, 3.105, 12.994], [4.047, 4.688, 8.552], [1.264, 8.144, 6.238], [5.156, 1.198, 7.857], [0.493, 4.634, 6.137], [6.198, 7.961, 9.722], [6.37, 0.965, 11.655], [9.885, 1.2, 10.118], [9.471, 5.82, 7.885], [0.996, 1.225, 6.068], [10.416, 8.448, 5.334], [9.36, 5.529, 12.182], [2.024, 6.709, 5.991], [6.22, 2.295, 5.729], [6.49, 9.203, 6.276], [7.465, 2.416, 8.045], [5.609, 8.139, 7.132], [10.227, 6.982, 10.096], [2.268, 9.375, 5.951], [1.495, 2.618, 9.857], [5.518, 10.246, 5.542], [3.924, 4.503, 24.349], [4.476, 4.538, 20.633], [6.408, 9.752, 22.581], [7.883, 2.752, 23.968], [8.564, 6.094, 20.336], [2.315, 5.801, 19.045], [7.772, 4.274, 20.521], [1.158, 2.749, 22.582], [3.926, 8.001, 24.346], [6.405, 2.753, 22.586], [9.131, 2.76, 22.381], [3.926, 1.002, 24.346], [6.851, 6.585, 19.6], [5.293, 4.503, 22.876], [3.884, 9.754, 22.389], [7.364, 6.569, 14.28], [3.03, 8.21, 12.938], [1.158, 6.249, 22.585], [1.484, 0.997, 24.396], [9.178, 1.004, 24.334], [-0.338, 2.766, 18.709], [0.045, 4.499, 22.868], [-0.273, -0.478, 18.597], [6.738, 8.003, 24.397], [1.483, 4.496, 24.398], [-0.125, 0.997, 20.699], [0.976, 5.265, 16.918], [2.568, 8.074, 20.396], [9.056, 9.823, 20.189], [0.048, 7.998, 22.865], [3.88, 6.254, 22.39], [2.204, 3.0, 19.007], [7.33, 9.49, 19.147], [7.802, 1.202, 20.248], [3.684, 9.647, 20.347], [5.123, 2.428, 18.638], [0.332, 9.531, 16.579], [0.048, 0.998, 22.864], [6.739, 1.001, 24.396], [5.107, 0.928, 20.732], [7.842, 7.377, 17.263], [6.319, 0.916, 18.958], [3.887, 2.653, 20.116], [1.484, 8.0, 24.396], [4.189, 0.368, 15.496], [6.407, 6.252, 22.586], [1.161, 9.749, 22.579], [1.036, 1.152, 18.854], [4.264, 7.135, 18.235], [9.508, 7.909, 15.424], [9.177, 4.504, 24.342], [8.982, 2.806, 20.362], [9.178, 8.0, 24.337], [7.884, 6.25, 23.969], [3.878, 2.757, 22.391], [9.131, 6.253, 22.38], [6.736, 4.502, 24.399], [2.629, 2.748, 23.975], [7.884, 9.75, 23.966], [5.296, 1.001, 22.874], [9.134, 9.752, 22.38], [2.631, 9.748, 23.972], [-0.033, 4.47, 20.75], [6.268, 7.964, 18.379], [9.597, 7.966, 20.633], [3.874, 6.498, 20.228], [2.63, 6.248, 23.975], [5.296, 8.002, 22.874], [0.778, 4.458, 18.862], [5.121, 8.114, 20.699], [2.561, 0.798, 20.121], [9.628, 6.415, 16.793], [5.901, 5.103, 15.575], [10.234, 1.233, 16.629], [4.178, 7.23, 12.631], [8.727, 1.112, 16.349], [7.58, 8.397, 15.261], [5.818, 8.727, 16.358], [2.486, 6.602, 17.22], [3.518, 5.465, 16.047], [3.915, 6.151, 11.693], [1.243, 9.251, 12.926], [2.051, -0.12, 17.409], [7.707, 1.509, 17.399], [7.302, 9.439, 13.959], [9.578, 5.701, 18.662], [0.789, 7.686, 17.368], [7.357, 4.027, 13.849], [8.448, 4.956, 15.878], [5.472, 8.053, 12.301], [4.438, 5.229, 14.812], [0.931, 9.618, 14.67], [3.992, 9.631, 16.63], [7.32, 5.174, 14.884], [2.937, 8.091, 16.099], [4.793, 9.934, 18.495], [8.6, 10.079, 16.165], [4.167, 4.073, 13.96], [4.562, 6.669, 14.137], [8.409, 1.888, 15.034]]}, "run_times": ["melt and quench of 2 cells with the learned potential PET-MAD, 64 runs (172 atoms): 2,159 to 6,848 s each on 4 vCPUs (AMD EPYC, Intel Xeon).", "r²SCAN relaxation, 127 runs (172 atoms): 137 to 785 s each on 16 vCPUs (AMD EPYC, Intel Xeon).", "HSE06 single point, 4 runs (172 atoms): 536 to 922 s each on 16 vCPUs (AMD EPYC, Intel Xeon)."]}